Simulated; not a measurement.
{"formula": "AgAu8Zn6", "space_group": "R-3", "property": "Mössbauer parameters", "of": {"nucleus": "197Au"}, "method": {"name": "r²SCAN", "program": "dft", "known_error": "Those of linear gold(I) were 11 to 38% too small, and those of square-planar gold(III) up to 1.9 mm/s off, most of all where the measured one is near zero."}, "notes": ["Spin–orbit coupling is left out, which can move the gradients at and beside Au. In our tests it moved some heavy elements' by next to nothing, and Bi's in Bi₂Se₃ by over half.", "The line was fitted to shifts from −1.47 to +2.45 mm/s, so one outside that range may be further off."], "values": {"sites": {"Au1": {"isomer_shift_mm_per_s": null, "quadrupole_splitting_mm_per_s": 2.46, "Vzz_1e21_V_per_m2": 23.2, "asymmetry": 0, "Vzz_axis": "along c"}, "Au2": {"isomer_shift_mm_per_s": null, "quadrupole_splitting_mm_per_s": -1.84, "Vzz_1e21_V_per_m2": -16.7, "asymmetry": 0.5, "Vzz_axis": "towards a neighbouring Au"}}}, "structure": {"cell": {"a": 7.512, "c": 15.891}, "sites": [["Ag", "3a", 0, 0, 0], ["Au", "6c", 0, 0, 0.3824], ["Au", "18f", 0.0059, 0.3036, 0.118], ["Zn", "18f", 0.0055, 0.2984, 0.2834]], "relaxed_in": "r²SCAN", "starting_structure": "a calculated one from the Alexandria database"}, "ground_state": {"method": "r²SCAN", "program": "dft", "energy_above_hull_meV_per_atom": 52, "magnetic_order": "none"}, "notes_on_the_results": {"notes": ["The parameters are for atoms at rest. Velocities are for the γ ray of 77.3 keV. The splitting has the sign of eQVzz, for the ground level's tabulated quadrupole moment Q of +547 mb (Stone, IAEA, INDC(NDS)-0833, 2021). A site's number counts its element's sites in the structure's order.", "At Au1 the isomer shift comes out as +2.86 mm/s.", "At Au2 the isomer shift comes out as +2.15 mm/s.", "By Löwdin's projections in the DFT code, Au1's d orbitals hold 9.78 electrons, and dxy + dx²−y² − (dxz + dyz)/2 − dz² is −0.06, with z along the axis of Vzz; Au2's d orbitals hold 9.79 electrons, and dxy + dx²−y² − (dxz + dyz)/2 − dz² is +0.03, with z along the axis of Vzz. These counts move charge from anions to cations, so they compare only between sites with like neighbours, and to about 0.03 electron. A positive imbalance makes Vzz more positive, but uneven p orbitals, which aren't counted, often outweigh it.", "The isomer shift is against a source in Pt, from the density at the nucleus by a straight line that is fitted to the measured shifts of 12 sites. It misses those by nearly a fifth of their range, so the shift isn't given as a value."]}, "run_times": {"this_property": ["r²SCAN single point with electric field gradients (15 atoms, 784 k-points): 49 s on 16 vCPUs (Intel Xeon).", "r²SCAN single point with electric field gradients on a coarser k-mesh as a check (15 atoms, 400 k-points): 23 s on 4 vCPUs (AMD EPYC).", "r²SCAN single point (15 atoms, 400 k-points): 29 s on 16 vCPUs (Intel Xeon).", "Together these used 22 vCPU-minutes."]}}